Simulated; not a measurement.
{"material": "amorphous Al₆₁P₂₈Si₁₁ oxide", "family": "silicate glasses and oxynitrides", "design": {"base": "Al", "second": "Si", "second_percent": 11, "third": "P", "third_percent": 28, "fourth": null, "fourth_percent": 0, "nitrogen": 0}, "nominal_atomic_percent": {"Al": 21.52, "O": 64.73, "P": 9.88, "Si": 3.88}, "method": "One cell of this glass, which learned potentials quenched from the melt and DFT then relaxed. One cell's values scatter about the glass's. Springs kept the hot anions from pairing. So fast a quench leaves more disorder than a real glass has, and the composition may really crystallise or unmix. VASP then calculated the cells in r²SCAN+rVV10 at one k-point, without spin. A cell counts as relaxed if no force is over 0.15 eV/Å. A learned potential proposes how the ions follow a strain or a field, and directions in which it slides are pinned. That can leave one cell's modulus a fifth too high. The moduli are Voigt's averages, an upper bound. Neighbours are counted within 1.32 times the cation's usual distance to its three nearest anions, and their means are over the cations. The mean bond length averages each kind of bond's median. The formation energy is from the elements' crystals and molecules, whose runs had their own cutoff and k-meshes, with no correction. The electrons' responses are plain r²SCAN's. The spectrum is of independent electrons on a finer mesh, with the empty bands raised by HSE06's shift. Tauc's line is fitted where α is 30,000 to 200,000 per cm, and no gap is given where it ends well below the cells' lowest transitions. The index is at 633 nm, from ε∞ in a finite field, with that spectrum's dispersion.", "check_against_measurements": {"summary": "Against measurements on dense films and bulk glasses of oxides and oxynitrides, this method's mean error, and its root-mean-square error in a change, were: density 1% low and 5% (45 cases); Young's modulus 18% low and 21% (29 cases); index 1% high and 3% (34 cases); dielectric constant κ 3% low and 37% (76 cases); Tauc gap 13% low and 23% (31 cases, and 1 with no value). Over amorphous materials of all sorts, they were 1% high and 2% for 50 bond lengths, and 1% high and 13% for 53 coordination numbers. No formation energy or thermal conductivity was compared.", "properties": {"density": {"bar": "met", "least_change_taken_as_resolved": "12%"}, "Young's modulus": {"bar": "missed, with an error in a change of 21% (23% among films), against a bar of 11% and 64% for predicting no change", "least_change_taken_as_resolved": "26%"}, "refractive index": {"bar": "missed, with an error in a change of 4.1% among films, against a bar of 3.5% and 19% for predicting no change", "least_change_taken_as_resolved": "7%"}, "dielectric constant κ": {"bar": "missed, with an error in a change of 37% (45% among films), against a bar of 15% and 90% for predicting no change", "least_change_taken_as_resolved": "57%"}, "Tauc gap": {"bar": "missed, with an error in a change of 23%, against a bar of 9% and 39% for predicting no change", "least_change_taken_as_resolved": "26%"}, "mean bond length": {"bar": "missed, with an error in a change of 2.7% among films, against a bar of 2% and 22% for predicting no change", "least_change_taken_as_resolved": "4%"}, "mean coordination number": {"bar": "missed, with an error in a change of 13% (15% among films), against a bar of 10% and 69% for predicting no change", "least_change_taken_as_resolved": "17%"}}}, "atoms_in_the_cell": {"Al": 22, "O": 66, "P": 10, "Si": 4}, "density_g_per_cm3": 2.57, "youngs_modulus_gpa": 86.38, "mean_coordination": 4.222, "mean_bond_length_angstrom": 1.7, "formation_energy_ev_per_atom": -2.957, "bulk_modulus_gpa": 53.445, "shear_modulus_gpa": 35.096, "failures": [], "structure_from_the_learned_potential": {"cubic_cell_side_angstrom": 11.014, "positions_angstrom": {"Al": [[9.817, 10.71, 9.344], [4.847, 5.913, 4.975], [10.363, 1.539, 6.925], [8.898, 6.277, 8.773], [0.539, 10.9, 0.288], [2.322, 1.832, 0.068], [2.635, 4.463, 9.145], [10.153, 2.254, 0.414], [2.39, 6.301, 2.873], [5.731, 0.759, 8.138], [0.493, 8.247, 2.159], [8.061, 5.964, 3.65], [1.431, 2.285, 4.417], [5.905, 6.24, 2.02], [1.698, 0.077, 8.387], [0.578, 7.709, 5.276], [0.834, 10.79, 5.102], [4.289, 8.77, 4.128], [5.047, 1.585, 1.756], [2.43, 10.92, 2.335], [9.154, 9.248, 4.353], [8.366, 8.293, 1.548]], "O": [[7.655, 6.776, 2.058], [4.95, 8.079, 8.72], [2.612, 2.995, 3.238], [10.565, 2.867, 9.819], [8.671, 9.665, 6.055], [0.009, 7.462, 0.617], [5.807, 2.022, 0.262], [10.396, 6.666, 6.02], [1.849, 0.298, 10.162], [9.733, 8.652, 2.639], [5.048, 3.021, 2.741], [3.295, 6.076, 8.963], [9.655, 5.33, 3.175], [3.772, 7.071, 4.09], [8.897, 8.506, 10.897], [5.79, 5.611, 8.963], [8.262, 6.949, 7.283], [8.056, 10.512, 3.706], [7.838, 6.093, 10.164], [1.038, 5.174, 2.43], [4.736, 1.811, 7.141], [0.905, 4.767, 8.911], [7.118, 9.528, 1.647], [3.909, 9.368, 5.709], [10.938, 0.381, 8.177], [1.088, 9.913, 1.652], [10.876, 3.115, 7.362], [3.654, 9.121, 10.88], [1.104, 7.414, 3.642], [5.908, 5.24, 0.526], [8.698, 1.044, 6.857], [8.468, 10.126, 8.465], [2.831, 3.311, 10.428], [5.964, 9.199, 3.862], [3.412, 1.022, 1.339], [6.941, 3.758, 9.839], [1.815, 0.493, 3.832], [7.019, 1.463, 9.196], [8.291, 5.292, 5.385], [10.252, 3.622, 1.536], [3.336, 3.823, 7.63], [10.902, 9.343, 4.872], [5.917, 0.416, 2.707], [6.213, 5.813, 3.756], [3.562, 9.516, 2.591], [2.65, 2.308, 5.741], [0.104, 1.301, 5.395], [9.921, 0.462, 10.896], [0.804, 1.553, 1.011], [10.27, 7.227, 9.239], [4.151, 4.319, 4.724], [2.364, 7.481, 1.536], [8.478, 7.535, 4.71], [1.72, 10.463, 6.569], [4.899, 10.737, 9.234], [2.825, 9.476, 8.356], [11.008, 9.431, 10.027], [2.474, 1.582, 8.09], [4.887, 6.391, 6.648], [9.438, 4.678, 8.523], [6.591, 10.785, 6.971], [8.286, 2.301, 0.299], [1.856, 7.829, 6.415], [0.111, 3.388, 3.894], [3.733, 5.111, 2.419], [5.006, 7.614, 1.556]], "P": [[7.055, 2.301, 10.464], [6.751, 10.188, 2.98], [10.724, 3.87, 8.685], [3.871, 3.826, 3.294], [6.589, 5.23, 10.199], [8.868, 6.578, 5.933], [10.314, 8.096, 10.467], [10.788, 4.369, 2.759], [3.307, 2.399, 7.103], [8.102, 10.644, 7.041]], "Si": [[3.666, 8.391, 1.294], [4.175, 9.341, 9.363], [4.627, 6.542, 8.227], [2.689, 9.146, 6.701]]}}, "structure_relaxed_by_dft": {"cubic_cell_side_angstrom": 11.021, "positions_angstrom": {"Al": [[9.816, 10.711, 9.355], [4.853, 5.916, 4.976], [10.367, 1.536, 6.927], [8.904, 6.284, 8.774], [0.539, 10.903, 0.287], [2.326, 1.829, 0.072], [2.627, 4.465, 9.147], [10.164, 2.255, 0.414], [2.388, 6.305, 2.877], [5.737, 0.765, 8.142], [0.5, 8.252, 2.157], [8.07, 5.963, 3.654], [1.434, 2.279, 4.421], [5.922, 6.254, 2.019], [1.691, 0.074, 8.397], [0.582, 7.711, 5.281], [0.832, 10.796, 5.101], [4.292, 8.775, 4.129], [5.053, 1.583, 1.754], [2.436, 10.923, 2.338], [9.162, 9.252, 4.352], [8.381, 8.293, 1.549]], "O": [[7.67, 6.779, 2.062], [4.943, 8.083, 8.72], [2.611, 2.994, 3.245], [10.569, 2.872, 9.826], [8.676, 9.673, 6.053], [0.024, 7.472, 0.61], [5.822, 2.028, 0.269], [10.394, 6.682, 6.024], [1.846, 0.302, 10.167], [9.748, 8.651, 2.642], [5.036, 3.024, 2.733], [3.286, 6.077, 8.965], [9.657, 5.313, 3.178], [3.775, 7.075, 4.09], [8.915, 8.513, 10.908], [5.775, 5.615, 8.987], [8.265, 6.956, 7.287], [8.06, 10.511, 3.704], [7.837, 6.097, 10.158], [1.034, 5.177, 2.453], [4.741, 1.819, 7.149], [0.901, 4.764, 8.906], [7.134, 9.528, 1.647], [3.894, 9.385, 5.703], [10.937, 0.382, 8.186], [1.091, 9.919, 1.654], [10.873, 3.111, 7.373], [3.651, 9.128, 10.886], [1.107, 7.423, 3.645], [5.923, 5.253, 0.532], [8.706, 1.037, 6.858], [8.476, 10.125, 8.464], [2.825, 3.305, 10.423], [5.961, 9.212, 3.853], [3.416, 1.018, 1.342], [6.934, 3.765, 9.854], [1.819, 0.489, 3.836], [7.018, 1.474, 9.201], [8.299, 5.299, 5.396], [10.275, 3.614, 1.544], [3.321, 3.817, 7.634], [10.912, 9.347, 4.872], [5.93, 0.413, 2.691], [6.216, 5.819, 3.755], [3.558, 9.518, 2.597], [2.657, 2.312, 5.744], [0.107, 1.301, 5.4], [9.927, 0.465, 10.902], [0.808, 1.55, 1.012], [10.271, 7.242, 9.243], [4.151, 4.326, 4.715], [2.363, 7.488, 1.542], [8.481, 7.541, 4.713], [1.701, 10.464, 6.578], [4.908, 10.743, 9.235], [2.827, 9.491, 8.36], [11.016, 9.442, 10.036], [2.483, 1.562, 8.081], [4.891, 6.385, 6.651], [9.45, 4.686, 8.532], [6.6, 10.792, 6.978], [8.298, 2.315, 0.28], [1.852, 7.831, 6.432], [0.114, 3.386, 3.905], [3.721, 5.112, 2.418], [5.013, 7.619, 1.552]], "P": [[7.06, 2.309, 10.469], [6.758, 10.192, 2.975], [10.728, 3.87, 8.691], [3.865, 3.831, 3.29], [6.59, 5.236, 10.208], [8.869, 6.587, 5.937], [10.328, 8.103, 10.473], [10.796, 4.364, 2.768], [3.308, 2.395, 7.107], [8.108, 10.646, 7.042]], "Si": [[3.669, 8.395, 1.295], [4.176, 9.349, 9.368], [4.621, 6.542, 8.231], [2.682, 9.155, 6.708]]}}, "run_times": ["melt and quench on the learned potential PET-MAD-S 1.6 (with VASP's single points, to correct its pressure), 6 runs (102 atoms): 5,855 to 8,003 s each on 4 vCPUs (AMD EPYC).", "r²SCAN+rVV10 relaxation in VASP, 6 runs (102 atoms): 224 to 641 s each on 16 vCPUs (AMD EPYC, Intel Xeon).", "r²SCAN response to a field in VASP, 4 runs (102 atoms): 744 to 1,490 s each on 16 vCPUs (AMD EPYC, Intel Xeon).", "r²SCAN+rVV10 force constants in VASP, 4 runs (102 atoms): 336 to 764 s each on 16 vCPUs (AMD EPYC, Intel Xeon).", "r²SCAN+rVV10 elastic constants in VASP, 6 runs (102 atoms): 665 to 1,051 s each on 16 vCPUs (AMD EPYC).", "HSE06 levels in VASP, 4 runs (102 atoms): 80 to 188 s each on 16 vCPUs (AMD EPYC, Intel Xeon).", "r²SCAN optical spectrum in VASP, 4 runs (102 atoms): 471 to 598 s each on 16 vCPUs (AMD EPYC, Intel Xeon).", "r²SCAN response to a field in VASP (again, by damped steps, as the Born charges had missed their sum rule) (102 atoms): 1,397 s on 16 vCPUs (AMD EPYC)."]}